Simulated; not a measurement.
{"material": "IrTe₂ on Si(111)", "family": "metallic compounds on silicon and germanium", "design": {"semiconductor": "Si", "face": "(111)", "contact": "IrTe2"}, "name": "IrTe₂ on Si(111)", "semiconductor": "Si", "semiconductor_face": "(111)", "contact": "IrTe2", "contact_structure": "relaxed from COD 9009106", "contact_space_group": "P-3m1", "spin": "none, so any magnetic order is left out", "terminating_element": null, "segregated_element": null, "method": "Periodic cells of alternating semiconductor and contact, each with two interfaces and its own orientation of the contact, which takes the strain. The learned potential PET-MAD chose each cell's endings and arrangement. Our DFT code then relaxed all but the semiconductor's middle in r²SCAN (PAW, 480 eV). A barrier joins r²SCAN's Fermi level to the bulk's HSE06 band edges through the electrostatic potential in that middle, with spin–orbit coupling in the valence edge. It and the interface energy are means of the cell's two interfaces. The interface energy is against the bulk semiconductor and the strained contact, whose strain energy is the learned potential's, at the chemical potentials given, which are in the middle of any range that is left free, and against the pure element for any added atoms. That with no reservoir has each cell at the potentials that favour it least, of those that the two crystals allow. A relaxation has settled once its forces are under 0.12 eV/Å and the next step promises under 0.03 eV, or once they are under 0.35 eV/Å and two steps have gained under 0.03 eV.", "check_against_measurements": {"summary": "This method failed its comparison with measurements on such contacts. Against published barriers of 12 compound contacts on Si and Ge, half of them sputtered nitrides and most with one reading, it was 0.30 eV off (root mean square). The difference between two contacts was 0.36 eV off, which is worse than the 0.26 eV of predicting none, and had the right sign in only 7 of 18 pairs that differ by 0.2 eV or more. Three of the nitrides, including the worst miss, had an amorphous layer at the interface, which the calculation lacks, but it fails without them too. SiGe and interface energies are unchecked. So these values are this method's, and aren't known to be a real contact's.", "properties": {}}, "notes": ["every interface is clean and at 0 K; the search lets the outer 3 to 4 Å of each crystal mix, which for a reactive metal can take up most or all of the contact, as that may be only 11 Å thick", "the search is short and can miss the lowest arrangement, and the barriers have no image lowering or band bending", "the k-mesh is shifted to leave out the zone's centre, so states at a band's very edge aren't sampled; a negative barrier means that the Fermi level lies in the band, and its size is rough", "VASP supplied the band edges' small steps from the k-mesh to the true extrema, and the spin–orbit shift"], "caution": "Some of these results are doubtful; see the notes after them.", "electron_barrier_eV": 0.37, "hole_barrier_eV": 0.75, "hse06_band_gap_eV": 1.12, "interface_energy_J_per_m2": 0.12, "interface_energy_with_no_reservoir_J_per_m2": 0.5, "values_are": "means over the cells", "cells_without_a_result": 0, "barrier_standard_error_eV": 0.23, "barrier_standard_error_is": "from these cells' scatter", "chemical_potentials_against_the_elements_eV": {"Si": 0.0, "Ir": -0.46, "Te": -0.23}, "cells": [{"contact_face": "(0001)", "contact_strains_percent": [-2.8, -2.8], "area_angstrom2": 38.4, "formula": "Ir9Si48Te12", "electron_barrier_eV": -0.01, "hole_barrier_eV": 1.13, "interface_energy_J_per_m2": -0.05, "k_mesh": [6, 6, 1], "largest_force_eV_per_angstrom": 0.028, "relaxation_settled": true, "thickest_mixed_layer_angstrom": 0.0, "contact_atoms": 21, "contact_atoms_over_3.6_angstrom_from_the_semiconductors": 9, "structure_from_the_learned_potential": {"lattice_angstrom": [[0.0, 6.662, 0.0], [-5.77, -3.331, 0.0], [-0.004, 0.001, 37.68]], "species": ["Te", "Te", "Te", "Ir", "Ir", "Ir", "Si", "Si", "Si", "Si", "Si", "Si", "Si", "Si", "Si", "Si", "Si", "Si", "Si", "Si", "Si", "Si", "Si", "Si", "Si", "Si", "Si", "Si", "Si", "Si", "Si", "Si", "Si", "Si", "Si", "Si", "Si", "Si", "Si", "Si", "Si", "Si", "Si", "Si", "Si", "Si", "Si", "Si", "Si", "Si", "Si", "Si", "Si", "Si", "Ir", "Ir", "Ir", "Te", "Te", "Te", "Te", "Te", "Te", "Ir", "Ir", "Ir", "Te", "Te", "Te"], "cartesian_positions_angstrom": [[-3.839, 4.446, -14.339], [-1.916, 1.117, -14.34], [-5.761, 1.114, -14.251], [-5.762, 3.349, -12.679], [-1.926, 3.331, -12.678], [-3.831, 0.004, -12.678], [-1.938, -1.092, -11.989], [-5.761, -1.13, -11.982], [-3.816, 2.241, -11.972], [-5.763, 2.564, -10.459], [-4.507, 0.39, -10.457], [-1.243, 3.724, -10.458], [-1.897, 3.348, -8.254], [-3.862, 0.014, -8.248], [-5.766, 3.308, -8.251], [-3.842, 4.442, -7.503], [-1.918, 1.114, -7.503], [-5.766, 1.112, -7.396], [-1.923, 1.11, -5.104], [-3.846, -2.221, -5.104], [0.0, 4.442, -5.104], [0.0, 2.221, -4.318], [-1.923, -1.11, -4.318], [-3.846, 2.221, -4.318], [0.0, 2.221, -1.963], [-1.923, -1.11, -1.963], [-3.846, 2.221, -1.963], [-3.846, 0.0, -1.178], [0.0, 6.662, -1.178], [-1.923, 3.331, -1.178], [-3.846, 0.0, 1.178], [0.0, 6.662, 1.178], [-1.923, 3.331, 1.178], [-1.923, 1.11, 1.963], [-3.846, -2.221, 1.963], [0.0, 4.442, 1.963], [-1.923, 1.11, 4.318], [-3.846, -2.221, 4.318], [0.0, 4.442, 4.318], [0.0, 2.221, 5.104], [-1.923, -1.11, 5.104], [-3.846, 2.221, 5.104], [-5.774, -1.112, 7.394], [-1.927, 5.551, 7.503], [-3.852, 2.221, 7.503], [-3.873, -0.014, 8.247], [-1.905, 3.316, 8.248], [-5.775, -3.305, 8.25], [-5.776, -2.555, 10.455], [-4.519, -0.388, 10.456], [-1.262, 2.943, 10.457], [-3.824, 4.422, 11.968], [-5.771, 1.136, 11.972], [-1.952, 1.093, 11.98], [-5.773, 3.319, 12.674], [-1.934, 3.332, 12.678], [-3.843, -0.001, 12.678], [-5.775, -1.116, 14.251], [-3.853, 2.218, 14.332], [-1.927, 5.548, 14.334], [-3.843, 4.453, 17.385], [-5.763, 1.115, 17.398], [-1.913, 1.122, 17.384], [-3.825, 0.007, 18.838], [-5.762, 3.339, 18.837], [-1.929, 3.338, 18.839], [-1.911, -1.102, 20.283], [-3.844, 2.229, 20.283], [-5.762, -1.096, 20.27]]}, "structure_relaxed_in_r2scan": {"lattice_angstrom": [[0.0, 6.662, 0.0], [-5.77, -3.331, 0.0], [0.19, -0.103, 37.567]], "species": ["Te", "Te", "Te", "Ir", "Ir", "Ir", "Si", "Si", "Si", "Si", "Si", "Si", "Si", "Si", "Si", "Si", "Si", "Si", "Si", "Si", "Si", "Si", "Si", "Si", "Si", "Si", "Si", "Si", "Si", "Si", "Si", "Si", "Si", "Si", "Si", "Si", "Si", "Si", "Si", "Si", "Si", "Si", "Si", "Si", "Si", "Si", "Si", "Si", "Si", "Si", "Si", "Si", "Si", "Si", "Ir", "Ir", "Ir", "Te", "Te", "Te", "Te", "Te", "Te", "Ir", "Ir", "Ir", "Te", "Te", "Te"], "cartesian_positions_angstrom": [[-3.849, 4.444, -14.261], [-1.926, 1.112, -14.261], [-5.77, 1.113, -14.255], [-5.772, 3.326, -12.666], [-1.919, 3.338, -12.668], [-3.854, 0.006, -12.661], [-1.972, -1.081, -11.95], [-5.775, -1.156, -11.962], [-3.807, 2.25, -11.962], [-5.778, 2.565, -10.46], [-4.526, 0.394, -10.457], [-1.263, 3.72, -10.461], [-1.909, 3.347, -8.252], [-3.877, 0.018, -8.247], [-5.776, 3.311, -8.251], [-3.849, 4.442, -7.499], [-1.925, 1.113, -7.499], [-5.774, 1.113, -7.398], [-1.923, 1.11, -5.104], [-3.846, -2.221, -5.104], [0.0, 4.442, -5.104], [0.0, 2.221, -4.318], [-1.923, -1.11, -4.318], [-3.846, 2.221, -4.318], [0.0, 2.221, -1.963], [-1.923, -1.11, -1.963], [-3.846, 2.221, -1.963], [-3.846, 0.0, -1.178], [0.0, 6.662, -1.178], [-1.923, 3.331, -1.178], [-3.846, 0.0, 1.178], [0.0, 6.662, 1.178], [-1.923, 3.331, 1.178], [-1.923, 1.11, 1.963], [-3.846, -2.221, 1.963], [0.0, 4.442, 1.963], [-1.923, 1.11, 4.318], [-3.846, -2.221, 4.318], [0.0, 4.442, 4.318], [0.0, 2.221, 5.104], [-1.923, -1.11, 5.104], [-3.846, 2.221, 5.104], [-5.772, -1.108, 7.398], [-1.928, 5.557, 7.5], [-3.853, 2.223, 7.5], [-3.868, -0.011, 8.254], [-1.9, 3.318, 8.246], [-5.771, -3.305, 8.253], [-5.776, -2.556, 10.462], [-4.521, -0.378, 10.462], [-1.258, 2.948, 10.458], [-3.815, 4.424, 11.955], [-5.78, 1.168, 11.964], [-1.978, 1.092, 11.964], [-5.784, 3.348, 12.67], [-1.932, 3.337, 12.661], [-3.868, 0.005, 12.67], [-5.788, -1.1, 14.258], [-3.86, 2.231, 14.263], [-1.938, 5.56, 14.263], [-3.792, 4.418, 17.38], [-5.723, 1.094, 17.367], [-1.873, 1.089, 17.377], [-3.801, -0.022, 18.792], [-5.707, 3.304, 18.796], [-1.847, 3.301, 18.797], [-1.856, -1.14, 20.209], [-3.773, 2.188, 20.214], [-5.693, -1.147, 20.222]]}}, {"contact_face": "(0001)", "contact_strains_percent": [-2.8, -2.8], "area_angstrom2": 38.4, "formula": "Ir11Si43Te12", "electron_barrier_eV": 0.34, "hole_barrier_eV": 0.78, "interface_energy_J_per_m2": 0.2, "rough_electron_barriers_at_the_semiconductors_upper_and_lower_faces_from_the_field_in_its_middle_eV": [-0.03, 0.7], "depth_of_the_deepest_atom_whose_bonding_differs_from_the_bulks_angstrom": 4.0, "k_mesh": [6, 6, 1], "largest_force_eV_per_angstrom": 0.206, "relaxation_settled": true, "thickest_mixed_layer_angstrom": 1.1, "contact_atoms": 23, "contact_atoms_over_3.6_angstrom_from_the_semiconductors": 9, "structure_from_the_learned_potential": {"lattice_angstrom": [[0.0, 6.662, 0.0], [-5.77, -3.331, 0.0], [1.917, -1.081, 35.208]], "species": ["Te", "Te", "Te", "Ir", "Ir", "Ir", "Si", "Si", "Si", "Si", "Si", "Si", "Si", "Si", "Si", "Si", "Si", "Si", "Si", "Si", "Si", "Si", "Si", "Si", "Si", "Si", "Si", "Si", "Si", "Si", "Si", "Si", "Si", "Si", "Si", "Si", "Si", "Si", "Si", "Si", "Si", "Si", "Si", "Si", "Si", "Si", "Ir", "Ir", "Si", "Si", "Si", "Ir", "Ir", "Ir", "Te", "Te", "Te", "Te", "Te", "Te", "Ir", "Ir", "Ir", "Te", "Te", "Te"], "cartesian_positions_angstrom": [[-5.77, 1.124, -13.486], [-3.843, 4.453, -13.014], [-1.919, 1.121, -13.012], [-1.753, 5.467, -11.568], [-5.766, -0.909, -11.571], [-4.011, 2.136, -11.57], [-2.143, 3.211, -10.625], [-3.619, -0.119, -10.62], [-5.768, -3.062, -10.623], [-5.767, 1.121, -10.25], [-3.79, -0.027, -8.257], [-1.968, 3.303, -8.26], [-5.763, -3.264, -8.258], [-5.764, 1.116, -7.61], [-3.838, 4.444, -7.434], [-1.919, 1.112, -7.434], [-1.923, 1.11, -5.104], [-3.846, -2.221, -5.104], [0.0, 4.442, -5.104], [0.0, 2.221, -4.318], [-1.923, -1.11, -4.318], [-3.846, 2.221, -4.318], [0.0, 2.221, -1.963], [-1.923, -1.11, -1.963], [-3.846, 2.221, -1.963], [-3.846, 0.0, -1.178], [0.0, 6.662, -1.178], [-1.923, 3.331, -1.178], [-3.846, 0.0, 1.178], [0.0, 6.662, 1.178], [-1.923, 3.331, 1.178], [-1.923, 1.11, 1.963], [-3.846, -2.221, 1.963], [0.0, 4.442, 1.963], [-1.923, 1.11, 4.318], [-3.846, -2.221, 4.318], [0.0, 4.442, 4.318], [0.0, 2.221, 5.104], [-1.923, -1.11, 5.104], [-3.846, 2.221, 5.104], [-0.013, 2.218, 7.411], [-1.935, -1.114, 7.411], [-3.858, 2.221, 7.548], [-3.859, -0.038, 8.309], [-1.905, 3.346, 8.313], [-0.043, 0.016, 8.316], [-1.931, -1.11, 9.799], [-5.779, -1.109, 9.799], [-2.031, 3.278, 10.798], [-3.856, 0.116, 10.798], [-5.683, 3.277, 10.805], [-0.083, 4.4, 11.652], [-3.858, -2.131, 11.652], [-1.864, 1.07, 11.652], [-3.859, 2.225, 13.148], [-5.783, -1.112, 13.296], [-1.932, -1.111, 13.295], [-3.854, 0.035, 16.087], [-1.934, 3.355, 16.154], [-5.772, -3.309, 16.155], [-5.755, 1.116, 17.568], [-3.854, -2.155, 17.565], [-1.952, 1.118, 17.566], [-3.855, 2.269, 19.011], [-1.916, -1.092, 19.025], [-0.026, 2.237, 19.025]]}, "structure_relaxed_in_r2scan": {"lattice_angstrom": [[0.0, 6.662, 0.0], [-5.77, -3.331, 0.0], [1.592, -0.918, 35.324]], "species": ["Te", "Te", "Te", "Ir", "Ir", "Ir", "Si", "Si", "Si", "Si", "Si", "Si", "Si", "Si", "Si", "Si", "Si", "Si", "Si", "Si", "Si", "Si", "Si", "Si", "Si", "Si", "Si", "Si", "Si", "Si", "Si", "Si", "Si", "Si", "Si", "Si", "Si", "Si", "Si", "Si", "Si", "Si", "Si", "Si", "Si", "Si", "Ir", "Ir", "Si", "Si", "Si", "Ir", "Ir", "Ir", "Te", "Te", "Te", "Te", "Te", "Te", "Ir", "Ir", "Ir", "Te", "Te", "Te"], "cartesian_positions_angstrom": [[-5.806, 1.135, -13.528], [-3.845, 4.41, -13.046], [-1.889, 1.135, -13.046], [-1.799, 5.486, -11.617], [-5.722, -0.863, -11.621], [-4.034, 2.064, -11.621], [-2.166, 3.208, -10.659], [-3.605, -0.135, -10.553], [-5.779, -3.05, -10.656], [-5.82, 1.145, -10.259], [-3.804, -0.021, -8.224], [-2.005, 3.303, -8.288], [-5.783, -3.241, -8.287], [-5.788, 1.124, -7.651], [-3.856, 4.435, -7.429], [-1.919, 1.128, -7.429], [-1.923, 1.11, -5.104], [-3.846, -2.221, -5.104], [0.0, 4.442, -5.104], [0.0, 2.221, -4.318], [-1.923, -1.11, -4.318], [-3.846, 2.221, -4.318], [0.0, 2.221, -1.963], [-1.923, -1.11, -1.963], [-3.846, 2.221, -1.963], [-3.846, 0.0, -1.178], [0.0, 6.662, -1.178], [-1.923, 3.331, -1.178], [-3.846, 0.0, 1.178], [0.0, 6.662, 1.178], [-1.923, 3.331, 1.178], [-1.923, 1.11, 1.963], [-3.846, -2.221, 1.963], [0.0, 4.442, 1.963], [-1.923, 1.11, 4.318], [-3.846, -2.221, 4.318], [0.0, 4.442, 4.318], [0.0, 2.221, 5.104], [-1.923, -1.11, 5.104], [-3.846, 2.221, 5.104], [-0.05, 2.25, 7.394], [-1.97, -1.074, 7.394], [-3.886, 2.248, 7.555], [-3.878, -0.017, 8.264], [-1.919, 3.372, 8.265], [-0.055, 0.034, 8.304], [-1.896, -1.112, 9.76], [-5.758, -1.131, 9.76], [-2.005, 3.272, 10.79], [-3.835, 0.1, 10.786], [-5.659, 3.268, 10.822], [-0.072, 4.37, 11.63], [-3.824, -2.12, 11.632], [-1.835, 1.059, 11.622], [-3.833, 2.214, 13.107], [-5.758, -1.113, 13.292], [-1.908, -1.127, 13.293], [-3.877, 0.034, 16.197], [-1.968, 3.356, 16.323], [-5.807, -3.291, 16.322], [-5.761, 1.114, 17.68], [-3.894, -2.102, 17.701], [-2.033, 1.108, 17.704], [-3.897, 2.303, 19.126], [-1.928, -1.099, 19.154], [-0.084, 2.243, 19.13]]}}, {"contact_face": "(0001)", "contact_strains_percent": [-2.8, -2.8], "area_angstrom2": 89.7, "formula": "Ir23Si99Te28", "electron_barrier_eV": 0.79, "hole_barrier_eV": 0.32, "interface_energy_J_per_m2": 0.21, "rough_electron_barriers_at_the_semiconductors_upper_and_lower_faces_from_the_field_in_its_middle_eV": [0.85, 0.74], "depth_of_the_deepest_atom_whose_bonding_differs_from_the_bulks_angstrom": 4.0, "k_mesh": [4, 4, 1], "largest_force_eV_per_angstrom": 0.05, "relaxation_settled": true, "thickest_mixed_layer_angstrom": 1.7, "contact_atoms": 51, "contact_atoms_over_3.6_angstrom_from_the_semiconductors": 21, "structure_from_the_learned_potential": {"lattice_angstrom": [[-1.923, 9.993, 0.0], [-7.693, -6.662, 0.0], [-3.769, -4.169, 35.957]], "species": ["Te", "Te", "Te", "Te", "Te", "Te", "Te", "Ir", "Ir", "Ir", "Ir", "Ir", "Ir", "Si", "Si", "Ir", "Si", "Si", "Si", "Si", "Si", "Si", "Ir", "Si", "Si", "Si", "Si", "Si", "Si", "Si", "Si", "Si", "Si", "Si", "Si", "Si", "Si", "Si", "Si", "Si", "Si", "Si", "Si", "Si", "Si", "Si", "Si", "Si", "Si", "Si", "Si", "Si", "Si", "Si", "Si", "Si", "Si", "Si", "Si", "Si", "Si", "Si", "Si", "Si", "Si", "Si", "Si", "Si", "Si", "Si", "Si", "Si", "Si", "Si", "Si", "Si", "Si", "Si", "Si", "Si", "Si", "Si", "Si", "Si", "Si", "Si", "Si", "Si", "Si", "Si", "Si", "Si", "Si", "Si", "Si", "Si", "Si", "Si", "Si", "Si", "Si", "Si", "Si", "Si", "Si", "Si", "Si", "Ir", "Si", "Si", "Ir", "Si", "Si", "Ir", "Si", "Ir", "Si", "Te", "Si", "Ir", "Ir", "Ir", "Ir", "Te", "Te", "Te", "Te", "Te", "Te", "Te", "Te", "Te", "Te", "Te", "Te", "Te", "Ir", "Ir", "Ir", "Ir", "Ir", "Ir", "Ir", "Te", "Te", "Te", "Te", "Te", "Te", "Te"], "cartesian_positions_angstrom": [[-5.18, -3.81, -13.583], [-8.237, -1.134, -13.548], [-3.669, 7.21, -13.51], [-3.949, 3.436, -13.067], [-0.95, 1.3, -12.986], [-7.525, 2.205, -12.97], [-4.318, -0.454, -12.916], [-6.318, -1.956, -11.955], [-5.189, 5.525, -11.721], [-1.656, 7.228, -11.692], [-1.934, -0.881, -11.684], [-8.091, 4.489, -11.632], [-5.253, 1.672, -11.537], [-2.831, 5.152, -11.13], [-7.667, -3.706, -11.057], [-2.319, 2.837, -10.92], [-6.958, 0.13, -10.917], [-9.48, 2.847, -10.581], [-5.129, -3.481, -10.558], [-6.082, 3.635, -10.526], [-3.316, 0.639, -10.473], [-4.028, 7.183, -10.45], [-8.359, -1.618, -9.982], [-2.042, 3.278, -8.572], [-7.685, -0.052, -8.249], [-9.576, 3.293, -8.238], [-5.606, -3.383, -8.223], [-3.797, 0.051, -8.228], [-5.792, 3.366, -8.202], [-3.806, 6.716, -8.163], [-7.635, -2.32, -7.601], [-5.759, 1.114, -7.503], [-3.832, 4.445, -7.485], [-1.862, 1.139, -7.463], [-3.791, -2.163, -7.421], [-1.867, 7.769, -7.414], [-7.687, 4.426, -7.417], [-7.693, -2.221, -5.104], [-1.923, 7.773, -5.104], [-5.77, 1.11, -5.104], [-7.693, 4.442, -5.104], [-1.923, 1.11, -5.104], [-3.846, 4.442, -5.104], [-3.846, -2.221, -5.104], [-5.77, -1.11, -4.318], [-7.693, 2.221, -4.318], [-3.846, 2.221, -4.318], [-5.77, 5.552, -4.318], [-7.693, -4.442, -4.318], [-1.923, 5.552, -4.318], [-1.923, -1.11, -4.318], [-5.77, -1.11, -1.963], [-7.693, 2.221, -1.963], [-3.846, 2.221, -1.963], [-5.77, 5.552, -1.963], [-7.693, -4.442, -1.963], [-1.923, 5.552, -1.963], [-1.923, -1.11, -1.963], [-3.846, 0.0, -1.178], [-5.77, 3.331, -1.178], [-1.923, 3.331, -1.178], [-3.846, 6.662, -1.178], [-5.77, -3.331, -1.178], [-7.693, 0.0, -1.178], [-1.923, 9.993, -1.178], [-3.846, 0.0, 1.178], [-5.77, 3.331, 1.178], [-1.923, 3.331, 1.178], [-3.846, 6.662, 1.178], [-5.77, -3.331, 1.178], [-7.693, 0.0, 1.178], [-1.923, 9.993, 1.178], [-1.923, 1.11, 1.963], [-3.846, 4.442, 1.963], [-7.693, -2.221, 1.963], [-1.923, 7.773, 1.963], [-3.846, -2.221, 1.963], [-5.77, 1.11, 1.963], [-7.693, 4.442, 1.963], [-1.923, 1.11, 4.318], [-3.846, 4.442, 4.318], [-7.693, -2.221, 4.318], [-1.923, 7.773, 4.318], [-3.846, -2.221, 4.318], [-5.77, 1.11, 4.318], [-7.693, 4.442, 4.318], [-7.693, -4.442, 5.104], [-1.923, 5.552, 5.104], [-5.77, -1.11, 5.104], [-7.693, 2.221, 5.104], [-1.923, -1.11, 5.104], [-3.846, 2.221, 5.104], [-5.77, 5.552, 5.104], [-7.65, 2.155, 7.396], [-3.838, 2.207, 7.43], [-5.769, -1.092, 7.463], [-1.94, -1.13, 7.471], [-1.974, 5.56, 7.487], [-5.812, 5.57, 7.499], [-7.696, -4.422, 7.474], [-9.597, 3.301, 8.189], [-3.848, 0.028, 8.269], [-5.735, 3.314, 8.326], [-1.964, 3.332, 8.346], [-5.827, -3.292, 8.359], [-3.876, 6.688, 8.398], [-7.719, -0.06, 8.376], [-7.876, 2.376, 9.729], [-3.425, 4.523, 10.329], [-3.932, 0.712, 10.577], [-5.147, 2.929, 10.618], [-7.522, -1.019, 10.61], [-2.557, 9.065, 10.606], [-6.207, -3.122, 10.692], [-0.944, 2.837, 10.656], [-3.636, 6.866, 10.793], [-3.915, -2.457, 10.927], [-7.319, 4.477, 11.208], [-6.516, 1.181, 11.362], [-1.808, 0.866, 11.685], [-1.712, 4.941, 11.864], [-5.368, -0.816, 11.953], [-8.879, 1.038, 12.061], [-3.348, 2.916, 12.7], [-9.242, 3.488, 13.118], [-7.176, -2.598, 13.206], [-3.151, 6.677, 13.443], [-3.194, -0.681, 13.515], [-6.691, 0.844, 13.848], [-0.929, 2.35, 16.715], [-4.552, -3.133, 16.516], [-7.961, -0.728, 16.728], [-3.04, 8.364, 16.725], [-4.456, 0.527, 16.736], [-7.494, 3.429, 16.524], [-4.017, 4.257, 16.545], [-6.271, -4.435, 18.03], [-4.301, 6.392, 18.056], [-5.741, -1.424, 18.092], [-8.426, 1.549, 18.093], [-2.167, 0.404, 18.096], [-5.527, 2.606, 18.06], [-1.948, 4.418, 18.153], [-9.47, 3.633, 19.409], [-6.017, 4.858, 19.473], [-7.436, -2.727, 19.612], [-2.221, 6.557, 19.633], [-3.418, -1.536, 19.434], [-6.452, 0.703, 19.583], [-3.23, 2.443, 19.421]]}, "structure_relaxed_in_r2scan": {"lattice_angstrom": [[-1.923, 9.993, 0.0], [-7.693, -6.662, 0.0], [-3.799, -4.121, 36.137]], "species": ["Te", "Te", "Te", "Te", "Te", "Te", "Te", "Ir", "Ir", "Ir", "Ir", "Ir", "Ir", "Si", "Si", "Ir", "Si", "Si", "Si", "Si", "Si", "Si", "Ir", "Si", "Si", "Si", "Si", "Si", "Si", "Si", "Si", "Si", "Si", "Si", "Si", "Si", "Si", "Si", "Si", "Si", "Si", "Si", "Si", "Si", "Si", "Si", "Si", "Si", "Si", "Si", "Si", "Si", "Si", "Si", "Si", "Si", "Si", "Si", "Si", "Si", "Si", "Si", "Si", "Si", "Si", "Si", "Si", "Si", "Si", "Si", "Si", "Si", "Si", "Si", "Si", "Si", "Si", "Si", "Si", "Si", "Si", "Si", "Si", "Si", "Si", "Si", "Si", "Si", "Si", "Si", "Si", "Si", "Si", "Si", "Si", "Si", "Si", "Si", "Si", "Si", "Si", "Si", "Si", "Si", "Si", "Si", "Si", "Ir", "Si", "Si", "Ir", "Si", "Si", "Ir", "Si", "Ir", "Si", "Te", "Si", "Ir", "Ir", "Ir", "Ir", "Te", "Te", "Te", "Te", "Te", "Te", "Te", "Te", "Te", "Te", "Te", "Te", "Te", "Ir", "Ir", "Ir", "Ir", "Ir", "Ir", "Ir", "Te", "Te", "Te", "Te", "Te", "Te", "Te"], "cartesian_positions_angstrom": [[-5.245, -3.825, -13.545], [-8.259, -1.142, -13.505], [-3.713, 7.169, -13.39], [-3.979, 3.432, -13.047], [-0.924, 1.281, -12.956], [-7.544, 2.142, -12.968], [-4.291, -0.5, -12.906], [-6.348, -1.903, -11.927], [-5.255, 5.511, -11.746], [-1.674, 7.209, -11.63], [-1.914, -0.87, -11.631], [-8.05, 4.468, -11.631], [-5.284, 1.635, -11.563], [-2.844, 5.13, -10.96], [-7.662, -3.685, -11.054], [-2.35, 2.81, -10.915], [-7.03, 0.152, -10.771], [-9.449, 2.848, -10.544], [-5.152, -3.422, -10.546], [-6.06, 3.577, -10.525], [-3.366, 0.63, -10.44], [-4.07, 7.157, -10.429], [-8.39, -1.699, -9.916], [-2.051, 3.286, -8.55], [-7.639, -0.044, -8.231], [-9.574, 3.284, -8.223], [-5.585, -3.386, -8.216], [-3.777, 0.038, -8.204], [-5.783, 3.368, -8.205], [-3.781, 6.698, -8.156], [-7.582, -2.299, -7.598], [-5.718, 1.122, -7.49], [-3.828, 4.431, -7.477], [-1.844, 1.159, -7.465], [-3.765, -2.181, -7.411], [-1.841, 7.759, -7.422], [-7.68, 4.419, -7.417], [-7.693, -2.221, -5.104], [-1.923, 7.773, -5.104], [-5.77, 1.11, -5.104], [-7.693, 4.442, -5.104], [-1.923, 1.11, -5.104], [-3.846, 4.442, -5.104], [-3.846, -2.221, -5.104], [-5.77, -1.11, -4.318], [-7.693, 2.221, -4.318], [-3.846, 2.221, -4.318], [-5.77, 5.552, -4.318], [-7.693, -4.442, -4.318], [-1.923, 5.552, -4.318], [-1.923, -1.11, -4.318], [-5.77, -1.11, -1.963], [-7.693, 2.221, -1.963], [-3.846, 2.221, -1.963], [-5.77, 5.552, -1.963], [-7.693, -4.442, -1.963], [-1.923, 5.552, -1.963], [-1.923, -1.11, -1.963], [-3.846, 0.0, -1.178], [-5.77, 3.331, -1.178], [-1.923, 3.331, -1.178], [-3.846, 6.662, -1.178], [-5.77, -3.331, -1.178], [-7.693, 0.0, -1.178], [-1.923, 9.993, -1.178], [-3.846, 0.0, 1.178], [-5.77, 3.331, 1.178], [-1.923, 3.331, 1.178], [-3.846, 6.662, 1.178], [-5.77, -3.331, 1.178], [-7.693, 0.0, 1.178], [-1.923, 9.993, 1.178], [-1.923, 1.11, 1.963], [-3.846, 4.442, 1.963], [-7.693, -2.221, 1.963], [-1.923, 7.773, 1.963], [-3.846, -2.221, 1.963], [-5.77, 1.11, 1.963], [-7.693, 4.442, 1.963], [-1.923, 1.11, 4.318], [-3.846, 4.442, 4.318], [-7.693, -2.221, 4.318], [-1.923, 7.773, 4.318], [-3.846, -2.221, 4.318], [-5.77, 1.11, 4.318], [-7.693, 4.442, 4.318], [-7.693, -4.442, 5.104], [-1.923, 5.552, 5.104], [-5.77, -1.11, 5.104], [-7.693, 2.221, 5.104], [-1.923, -1.11, 5.104], [-3.846, 2.221, 5.104], [-5.77, 5.552, 5.104], [-7.736, 2.219, 7.392], [-3.854, 2.207, 7.418], [-5.803, -1.062, 7.458], [-1.976, -1.136, 7.462], [-1.949, 5.591, 7.468], [-5.824, 5.569, 7.501], [-7.703, -4.414, 7.489], [-9.651, 3.31, 8.222], [-3.872, 0.027, 8.259], [-5.711, 3.33, 8.355], [-1.993, 3.362, 8.332], [-5.83, -3.269, 8.341], [-3.86, 6.678, 8.343], [-7.713, -0.035, 8.43], [-7.814, 2.345, 9.709], [-3.36, 4.452, 10.278], [-3.934, 0.71, 10.547], [-5.125, 2.921, 10.634], [-7.512, -1.041, 10.637], [-2.581, 9.002, 10.528], [-6.182, -3.133, 10.676], [-0.896, 2.839, 10.641], [-3.64, 6.79, 10.711], [-3.889, -2.516, 10.876], [-7.257, 4.472, 11.223], [-6.478, 1.158, 11.366], [-1.79, 0.848, 11.579], [-1.7, 4.924, 11.86], [-5.319, -0.831, 11.92], [-8.868, 0.993, 12.002], [-3.285, 2.898, 12.692], [-9.237, 3.474, 13.04], [-7.17, -2.649, 13.214], [-3.315, 6.764, 13.346], [-3.122, -0.639, 13.426], [-6.775, 0.741, 13.836], [-1.008, 2.353, 16.834], [-4.63, -3.107, 16.65], [-8.02, -0.707, 16.848], [-3.097, 8.374, 16.854], [-4.535, 0.529, 16.858], [-7.581, 3.417, 16.666], [-4.073, 4.266, 16.68], [-6.337, -4.426, 18.136], [-4.369, 6.4, 18.172], [-5.815, -1.407, 18.242], [-8.482, 1.558, 18.255], [-2.239, 0.41, 18.229], [-5.604, 2.612, 18.176], [-2.022, 4.433, 18.278], [-9.538, 3.65, 19.548], [-6.087, 4.868, 19.589], [-7.512, -2.743, 19.728], [-2.296, 6.561, 19.754], [-3.482, -1.53, 19.556], [-6.493, 0.725, 19.719], [-3.305, 2.46, 19.556]]}}], "notes_on_the_results": {"notes": ["at electron barriers under 0.11 eV the Fermi level is inside r²SCAN's own conduction band, whose electrons may hold the barrier up", "in 1 of its 3 cells the two crystals have mixed, so the interface isn't abrupt: the barrier there is that of the mixed layer found, and not of the contact's own crystal and face, and the interface energy includes the heat of that reaction, as far as this thin cell and short search let it go", "the search could add or remove atoms at the chemical potentials given, as if from a reservoir, and the interface energy includes what that gained; had the two crystals been their only source, with pure elements left over, the same cells would give 0.50 J/m², or less if those elements reacted in turn"]}, "run_times": ["structure search with the learned potential PET-MAD, 3 runs (66 to 150 atoms): 302 to 593 s each on 16 vCPUs (AMD EPYC, Intel Xeon).", "r²SCAN relaxation in our DFT code, 3 runs (66 to 150 atoms): 61 to 274 s each on 16 vCPUs (AMD EPYC).", "r²SCAN single point in our DFT code (69 atoms): 170 s on 16 vCPUs (AMD EPYC).", "r²SCAN single point in our DFT code, 2 runs (66 to 150 atoms): 73 to 198 s each on 16 vCPUs (AMD EPYC)."]}